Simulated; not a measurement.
{"formula": "PuSb", "space_group": "Fm-3m", "property": "optical response and colour of a metal", "method": {"name": "r²SCAN+rVV10", "program": "dft", "known_error": "In our tests on 21 metals, its reflectance near 633 nm missed the measured one by 4 percentage points in the median, but by 19 to 28 in copper, TiN and AuAl₂, and in an earlier test by 38 in VN."}, "notes": ["The spectrum is that of independent particles, without local fields or spin–orbit coupling. The free electrons' damping isn't calculated, but taken as 0.1 eV. The transitions between bands are smeared by 0.1 eV, and their lifetimes, which would smooth peaks and dips, are left out.", "A reflectance is a flat surface's at normal incidence, and the colour is that of its mirror reflection in daylight. They and ε are means over polarisations. The film is free-standing and has that mean ε, and the sunlight is AM1.5G. The sphere is far smaller than the wavelength, and a value for a range is a mean over photon energy. The dip is the lowest clear local minimum from 390 to 750 nm, and its place is only rough.", "These are the figures of the magnetic order that is given, and can change much with that order. The plasma energy and colour can be far off if the moments are false. Correlation, which makes the electrons of a narrow f band heavier, is left out, so the real plasma energies are probably lower. Its magnetic order, with its orbitals, has less symmetry than the structure, and so adds to any difference between polarisations. Domains, or warmth, would average that part out. r²SCAN+rVV10 misplaces the f levels of Pu, so the transitions from or to them are unreliable.", "The lowest plasmon is taken as the first energy at which ε₁ rises through zero with an ε₂ under 2, or under 5 if that zero is sharp. The strongest peak of energy loss can lie far higher. Over 8 eV ε₁ often grazes zero, so the plasmon can be many eV wide, and another zero could have counted. Its energy hasn't been tested against measurement.", "The remaining notes are on the crystal's structure and ground state.", "A partly filled 5f shell has several states in r²SCAN, and a calculation can end in one that is up to 0.1 eV per atom above the lowest, with another gap and another ranking of the magnetic orders. In our tests, r²SCAN's volumes for metals with moments on plutonium ran from 6% too small to 10% too large.", "The ground state's moments on plutonium are the spins alone, without the orbital moments that spin–orbit coupling brings. The real moments on plutonium, and their order, may be quite different, and in many such metals they vanish.", "DFT can miss strong correlation in the 5f bands of plutonium, so the real states at the Fermi level may be quite different.", "r²SCAN+rVV10 can give a metal moments that are too large, or that the real one lacks, and can choose the wrong order."], "caution": "The crystal's structure or ground state is in some doubt; see the notes after the results.", "values": {"unscreened_plasma_energy_of_free_electrons_eV": 1.61, "polarisation_of_plasmon_and_onset": "in the direction in which the crystal conducts best", "lowest_plasmon_eV": 10.94, "interband_onset_eV": null, "reflectance_percent": {"450 nm": 33, "550 nm": 38, "633 nm": 40, "650 nm": 40}, "permittivity_at_633_nm": {"ε1": 5.8, "ε2": 12}, "dip_in_reflectance": {"wavelength_nm": 480, "reflectance_percent": 32}, "interband_ε2": {"0.5 eV": 24, "0.75 eV": 19, "1 eV": 14, "1.25 eV": 13, "1.5 eV": 13, "2 eV": 12, "3 eV": 9.0, "5 eV": 10}, "colour_CIELAB": {"L*": 67, "a*": 2, "b*": 6, "C*": 6}, "sunlight_absorbed_by_an_opaque_piece_percent": 60, "daylight_through_a_10_nm_film_percent": 39, "width_of_hyperbolic_range_eV": null, "absorption_of_a_small_sphere_in_water_um2_per_um3": {"400 to 700 nm": 14, "700 to 1350 nm": 6.0}, "mean_interband_ε2_from_800_to_2500_nm": 16}, "structure": {"cell": {"a": 6.324}, "sites": [["Pu", "4a", 0, 0, 0], ["Sb", "4b", 0.5, 0.5, 0.5]], "relaxed_in": "r²SCAN+rVV10", "starting_structure": "a measured one from the Crystallography Open Database"}, "ground_state": {"method": "r²SCAN+rVV10", "program": "dft", "energy_above_hull_meV_per_atom": 0, "magnetic_order": "antiferromagnetic"}, "notes_on_the_results": {"notes": ["The free electrons' plasma energy is 1.61 eV (1.8 along c, 1.5 along b and 1.5 along a). The plasmon is given for light polarised in the direction in which the crystal conducts best. That polarisation's ε₁ first rises through zero at 0.36 eV, but with an ε₂ of 21 that is too damped to count as a plasmon. The lowest zero that is sharp, or has little loss, is the plasmon at 10.94 eV.", "Up to 8 eV, the mean ε₂ of the transitions between bands has a local peak of 12 at 4.0 eV. For light polarised in the direction in which the crystal conducts best, the ε₂ of the transitions between bands is already over 1 at 0.3 eV, the lowest energy that is looked at, so no onset is given. A clear window, in which it stays under 1 just above the plasmon, is looked for only where the plasmon lies under 5 eV.", "The absorption of a small sphere of it in water has no strong, clear peak between 0.5 and 5 eV, but rises to 46 μm² per μm³ by 5 eV. The sphere's plasmon needs ε₁ near −3.5 and a small ε₂.", "From 5.00 eV to 5.17 eV, ε₁ is negative for one polarisation and positive for another, and that is the widest of several such stretches. But to count as hyperbolic it has to be larger in size than ε₂ in both, and no such range is 0.05 eV wide. Within that stretch it comes nearest at 5.05 eV, where ε is −0.43 + 10i along a and 0.40 + 8.9i along c.", "The order of its spins splits polarisations that the structure makes alike, so its contrast between polarisations and any hyperbolic range may owe something to that order, and aren't given as values.", "The remaining notes are on the crystal's structure and ground state.", "In its magnetic order, a distortion strains the crystal by up to 0.2%, which is averaged out in the structure that is given.", "Spin–orbit coupling takes the ground state's density of states at the Fermi level from 0.28 to 2.41 per eV per atom. So large a change may come from a sharp peak, and is then unreliable."]}, "run_times": {"this_property": ["r²SCAN+rVV10 single point with independent-particle optics (8 atoms, 864 k-points, 116 empty bands, spin-polarised): 34 min on 16 vCPUs (AMD EPYC)."]}}